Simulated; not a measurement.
{"formula": "Y3Ru3Zn8", "space_group": "Immm", "property": "electric field gradients and quadrupole couplings", "method": {"name": "r²SCAN", "program": "dft", "known_error": "In our tests on 74 crystals, 83 quadrupole couplings of various elements lay typically 10% from the measured ones, and within 25% four times in five, though small ones can be far off."}, "notes": ["The gradients are for atoms at rest. Vzz is the tensor's principal value of largest size. A coupling is the size of eQVzz/h, for the isotope's tabulated quadrupole moment Q (Stone, IAEA, INDC(NDS)-0833, 2021). A site's number counts its element's sites in the structure's order."], "caution": "Some of these results are doubtful; see the notes after them.", "values": {"sites": {"Y1": {"Vzz_1e21_V_per_m2": -2.17, "asymmetry": 0.61}, "Y2": {"Vzz_1e21_V_per_m2": -5.43, "asymmetry": 0.59}, "Ru1": {"Vzz_1e21_V_per_m2": -3.51, "asymmetry": 0.21, "isotope": "101Ru", "quadrupole_coupling_size_MHz": 39.1, "highest_NQR_line_MHz": 11.6}, "Ru2": {"Vzz_1e21_V_per_m2": 1.51, "asymmetry": 0.36, "isotope": "101Ru", "quadrupole_coupling_size_MHz": 16.8, "highest_NQR_line_MHz": 4.92}, "Zn1": {"Vzz_1e21_V_per_m2": 4.73, "asymmetry": 0.04, "Vzz_axis": "at 76° to its shortest bond (to Zn)", "isotope": "67Zn", "quadrupole_coupling_size_MHz": 13.9, "highest_NQR_line_MHz": 4.18}, "Zn2": {"Vzz_1e21_V_per_m2": -3.69, "asymmetry": 0.91, "Vzz_axis": "towards a neighbouring Ru", "isotope": "67Zn", "quadrupole_coupling_size_MHz": 10.9, "highest_NQR_line_MHz": 2.92}}}, "structure": {"cell": {"a": 4.254, "b": 8.994, "c": 12.569}, "sites": [["Y", "2a", 0, 0, 0], ["Y", "4i", 0, 0, 0.3026], ["Ru", "2d", 0.5, 0, 0.5], ["Ru", "4h", 0, 0.1744, 0.5], ["Zn", "8l", 0, 0.2806, 0.1301], ["Zn", "8l", 0, 0.3589, 0.3449]], "relaxed_in": "r²SCAN", "starting_structure": "a calculated one from the Alexandria database"}, "ground_state": {"method": "r²SCAN", "program": "dft", "energy_above_hull_meV_per_atom": 23, "magnetic_order": "none"}, "notes_on_the_results": {"notes": ["At Y1, Y2, Ru1 and Ru2, a coarser mesh of k-points may change the gradient by up to a quarter, or by 0.04 × 10²¹ V/m² where it is small.", "Where the asymmetry is near 1, Vzz's sign and axis say little."]}, "run_times": {"this_property": ["r²SCAN single point with electric field gradients, 2 runs (14 atoms): 13 s (400 k-points) and 28 s (864 k-points) on 16 vCPUs (AMD EPYC)."]}}